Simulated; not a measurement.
{"formula": "Ba3CoScO6", "space_group": "R-3c", "property": "lattice thermal conductivity", "of": {"temperature_K": 300}, "method": {"name": "the phonons' Boltzmann equation with three-phonon, four-phonon and isotope scattering, and wave-like tunnelling between branches, on forces from r²SCAN+U", "program": "The DFT code, phono3py 4.13 and FourPhonon 1.3, with our own scripts for the force constants", "known_error": "In our test of r²SCAN near 300 K on 44 crystals that are bonded in three dimensions, it lay typically 13% above single crystals' measured values and 50% above polycrystals', and one in ten was off by a factor of 2."}, "notes": ["The crystal is taken as perfectly ordered, and any mixing of its elements on one kind of site, as in a solid solution, would usually lower the conductivity, and greatly if their masses differ widely.", "The conductivity is a mean over directions, for the perfect lattice as it is at 0 K, whether or not that survives to this temperature.", "The force constants were fitted to the forces in 64 randomly displaced supercells, with Born charges found by perturbation theory with r²SCAN+U.", "The strongest bonds set the cubic forces' share, which says little of a loosely held atom.", "The carriers' medians are weighted by the heat that each mode carries, and that of the free path needn't be the product of the other two. These medians follow whichever modes still carry the heat, so more scattering can raise them.", "The carriers' speed along a direction is only its part that way, and the figures that name no direction are of the mean.", "Branches are counted from the lowest at each wavevector.", "The phonons' mesh has 375 wavevectors, and a listed mode's share of the heat is that of all its equivalent wavevectors together. The modes nearest Γ also stand for the longer waves that the mesh misses, so their shares, and those of the lowest frequencies, depend on the mesh.", "Tunnelling between branches is in the conductivity, and is left out of the shares of the heat and of the medians.", "Wavevectors q are in the reciprocal axes of the conventional cell.", "The remaining notes are on the crystal's structure and ground state.", "In a compound of low-spin Fe, Co or Ni without moments, the gap in r²SCAN+U can be too wide as well as too narrow."], "structure": {"cell": {"a": 10.174, "c": 10.949}, "sites": [["Ba", "18e", 0.3665, 0, 0.25], ["Co", "6b", 0, 0, 0], ["Sc", "6a", 0, 0, 0.25], ["O", "36f", 0.0173, 0.159, 0.3858]], "relaxed_in": "r²SCAN+U (U = 2.3 eV on Co)", "starting_structure": "a guess, made by putting other elements into another crystal's structure, and relaxing or resizing it with learned potentials"}, "values": {"conductivity_W_per_m_K": 7.5, "conductivity_by_axis_W_per_m_K": {"a": 5.2, "b": 5.2, "c": 12}, "isotopically_pure_conductivity_W_per_m_K": 7.5, "conductivity_in_100_nm_grains_W_per_m_K": 5.2, "conductivity_by_axis_within_one_100_nm_grain_W_per_m_K": {"a": 3.0, "b": 3.0, "c": 9.6}, "frequency_below_which_heat_is_carried_in_100_nm_grains_cm-1": {"50%": 115, "90%": 316}, "percent_of_heat_by_the_lowest_three_branches_in_100_nm_grains": 41, "lattice_thermal_diffusivity_mm2_per_s": 3.3, "isochoric_heat_capacity_MJ_per_m3_K": 2.3, "heat_carriers": {"median_free_path_nm": 27, "median_speed_km_per_s": 2.9, "median_lifetime_ps": 11, "percent_of_heat_capacity_that_carries_half_the_heat": 1.6}, "heat_carriers_along_the_best_direction": {"median_speed_km_per_s": 2.8, "median_lifetime_ps": 2.8, "percent_of_heat_capacity_that_carries_half_the_heat": 2.2}, "heat_carriers_along_the_worst_direction": {"median_speed_km_per_s": 2.2, "median_lifetime_ps": 18, "percent_of_heat_capacity_that_carries_half_the_heat": 0.3}, "frequency_below_which_heat_is_carried_cm-1": {"50%": 68, "90%": 314}, "percent_of_heat_by_frequency_cm-1": {"0 to 50": 35, "50 to 100": 26, "100 to 150": 9, "150 to 200": 8, "200 to 250": 8, "250 to 300": 2, "300 to 350": 8, "over 350": 3}, "percent_of_heat_by_branch": {"1": 19, "2": 22, "3": 16, "4": 2, "5": 1, "6": 0, "7 to 66": 40}, "modes_that_carry_the_most_heat": [{"branch": 3, "at": "q = (1/5, 0, 0)", "equivalent_wavevectors": 6, "frequency_cm-1": 43, "speed_km_per_s": 5.5, "lifetime_ps": 38, "percent_of_heat": 6.4}, {"branch": 2, "at": "q = (1/5, 0, 0)", "equivalent_wavevectors": 6, "frequency_cm-1": 22, "speed_km_per_s": 3.0, "lifetime_ps": 70, "percent_of_heat": 3.4}, {"branch": 1, "at": "q = (1/5, 0, 0)", "equivalent_wavevectors": 6, "frequency_cm-1": 22, "speed_km_per_s": 2.8, "lifetime_ps": 71, "percent_of_heat": 3.0}, {"branch": 2, "at": "q = (1/5, 0, 1/5)", "equivalent_wavevectors": 6, "frequency_cm-1": 35, "speed_km_per_s": 3.4, "lifetime_ps": 42, "percent_of_heat": 2.2}, {"branch": 2, "at": "q = (0, 1/5, 1/5)", "equivalent_wavevectors": 6, "frequency_cm-1": 35, "speed_km_per_s": 3.4, "lifetime_ps": 42, "percent_of_heat": 2.2}, {"branch": 3, "at": "q = (1/5, 0, 1/5)", "equivalent_wavevectors": 6, "frequency_cm-1": 53, "speed_km_per_s": 5.0, "lifetime_ps": 18, "percent_of_heat": 2.0}, {"branch": 3, "at": "q = (0, 1/5, 1/5)", "equivalent_wavevectors": 6, "frequency_cm-1": 52, "speed_km_per_s": 5.0, "lifetime_ps": 18, "percent_of_heat": 1.9}, {"branch": 1, "at": "q = (0, 1/5, 1/5)", "equivalent_wavevectors": 6, "frequency_cm-1": 29, "speed_km_per_s": 2.9, "lifetime_ps": 47, "percent_of_heat": 1.8}], "heat_capacity_weighted_anharmonic_linewidth_percent_of_frequency": 1.6, "cubic_forces_at_classical_thermal_displacements_percent_of_harmonic": 14, "four_phonon_percent_of_heat_carrying_phonons_scattering": 4, "tunnelling_percent_of_conductivity": 6}, "ground_state": {"method": "r²SCAN+U", "program": "dft", "energy_above_hull_meV_per_atom": 0, "magnetic_order": "none"}, "notes_on_the_results": {"notes": ["The conductivity would be 4% higher without four-phonon scattering, and unchanged in the relaxation-time approximation.", "Our own correction for the longest sound waves, which phono3py's mesh samples poorly, gives 11% of the conductivity.", "The grains' walls are taken to scatter every phonon. The conductivity in grains includes 0.45 W/(m K) of tunnelling, which was calculated again with the walls' scattering added to the modes' widths. The values by axis within one grain include tunnelling.", "Tunnelling isn't calculated again for the mean values without four-phonon scattering and with one isotope of each element, but is held at 0.45 W/(m K).", "By the fitted force constants, the lowest optical mode at Γ is 85 cm⁻¹, moving the atoms mostly along c, with 99% of its kinetic energy on Ba; and the lowest mode of the waves that double the cell, at q = (1/2, 0, 1/2), is 65 cm⁻¹, moving the atoms mostly perpendicular to c, with 81% of its kinetic energy on Ba. A mode can be low because its atoms are heavy, so these shares needn't show which atom is held most loosely.", "A separate calculation of its harmonic spectrum, by frozen waves, found no imaginary mode at its own wavevectors."]}, "run_times": {"this_property": ["Drawing of randomly displaced supercells: 2 s on 4 vCPUs (AMD EPYC).", "r²SCAN+U single point, 68 runs: from 8 s (66 atoms, 4 k-points) to 42 s (110 atoms, 2×2×2 k-mesh) on 16 vCPUs (AMD EPYC), summing to 20 min.", "r²SCAN+U DFPT permittivity and Born charges with their ground state (22 atoms, 54 k-points, further k-points of its own for the field's response): 24 s on 16 vCPUs (AMD EPYC).", "phono3py and FourPhonon, phonon Boltzmann transport with three-phonon scattering and randomly sampled four-phonon processes, after a fit of force constants to given forces (22 atoms, 375 three-phonon q-points): 5.1 min on 16 vCPUs (Intel Xeon).", "Together these used 6.8 vCPU-hours."]}}